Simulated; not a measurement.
{"formula": "Y6Ir5Au", "space_group": "Immm", "property": "Mössbauer parameters", "of": {"nucleus": "197Au"}, "method": {"name": "r²SCAN", "program": "dft", "known_error": "Those of linear gold(I) were 11 to 38% too small, and those of square-planar gold(III) up to 1.9 mm/s off, most of all where the measured one is near zero."}, "notes": ["Spin–orbit coupling is left out, which can move the gradients at and beside Ir and Au. In our tests it moved some heavy elements' by next to nothing, and Bi's in Bi₂Se₃ by over half.", "The line was fitted to shifts from −1.47 to +2.45 mm/s, so one outside that range may be further off."], "structure": {"cell": {"a": 4.915, "b": 6.753, "c": 14.75}, "sites": [["Y", "4g", 0, 0.2442, 0], ["Y", "8l", 0, 0.2525, 0.3305], ["Ir", "2b", 0, 0.5, 0.5], ["Ir", "4i", 0, 0, 0.166], ["Ir", "4j", 0.5, 0, 0.3336], ["Au", "2c", 0.5, 0.5, 0]], "relaxed_in": "r²SCAN", "starting_structure": "a guess, made by putting other elements into another crystal's structure, and relaxing or resizing it with learned potentials"}, "values": {"sites": {"Au": {"isomer_shift_mm_per_s": null, "quadrupole_splitting_mm_per_s": -0.25, "Vzz_1e21_V_per_m2": -2.26, "asymmetry": 0.47, "Vzz_axis": "along b"}}}, "ground_state": {"method": "r²SCAN", "program": "dft", "energy_above_hull_meV_per_atom": 11, "magnetic_order": "none"}, "notes_on_the_results": {"notes": ["The parameters are for atoms at rest. Velocities are for the γ ray of 77.3 keV. The splitting has the sign of eQVzz, for the ground level's tabulated quadrupole moment Q of +547 mb (Stone, IAEA, INDC(NDS)-0833, 2021).", "At Au the isomer shift comes out as +6.30 mm/s.", "At Au, a coarser mesh of k-points changes the quadrupole splitting by 0.04 mm/s.", "By Löwdin's projections in the DFT code, Au's d orbitals hold 9.59 electrons, and dxy + dx²−y² − (dxz + dyz)/2 − dz² is +0.01, with z along the axis of Vzz. These counts move charge from anions to cations, so they compare only between sites with like neighbours, and to about 0.03 electron. A positive imbalance makes Vzz more positive, but uneven p orbitals, which aren't counted, often outweigh it.", "The isomer shift is against a source in Pt, from the density at the nucleus by a straight line that is fitted to the measured shifts of 12 sites. It misses those by nearly a fifth of their range, so the shift isn't given as a value."]}, "run_times": {"this_property": ["r²SCAN single point with electric field gradients (12 atoms, 960 k-points): 41 s on 4 vCPUs (AMD EPYC).", "r²SCAN single point with electric field gradients on a coarser k-mesh as a check (12 atoms, 432 k-points): 51 s on 4 vCPUs (Intel Xeon).", "r²SCAN single point (12 atoms, 432 k-points): 36 s on 16 vCPUs (Intel Xeon).", "Together these used 16 vCPU-minutes."]}}